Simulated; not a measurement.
{"formula": "Co2Nb2O7", "space_group": "C2/m", "property": "altermagnetism and spin splitting", "method": {"name": "r²SCAN+U (U = 2.3 eV on Co)", "program": "dft", "known_error": "Its classing of a given order agreed with a second analysis for all 137 antiferromagnets in our tests, so it is as sure as the calculated order and structure."}, "notes": ["The remaining notes are on the crystal's structure and ground state.", "In our tests on oxides, the gap in r²SCAN with a U missed measured ones by 0.5 eV on average, and was about as often too wide as too narrow.", "r²SCAN+U can choose the wrong magnetic order, or give one to a crystal that really has none."], "values": {"is_altermagnet": false, "largest_spin_moment_within_a_sphere_μB": 2.59}, "structure": {"cell": {"a": 6.656, "b": 8.522, "c": 5.285, "beta": 101.14}, "sites": [["Co", "4g", 0, 0.3108, 0], ["Nb", "4i", 0.2558, 0, 0.3997], ["O", "2c", 0, 0, 0.5], ["O", "4i", 0.4404, 0, 0.7295], ["O", "8j", 0.227, 0.1825, 0.2118]], "relaxed_in": "r²SCAN+U (U = 2.3 eV on Co)", "starting_structure": "a guess, made by putting other elements into a known structure and scaling its cell"}, "ground_state": {"method": "r²SCAN+U", "program": "dft", "energy_above_hull_meV_per_atom": 84, "magnetic_order": "antiferromagnetic"}, "notes_on_the_results": {"notes": ["In the calculated order, spins are parallel out to 3.23 Å, and opposed in all of the Co–Co pairs at 3.49 Å. The real crystal's pattern can be another.", "It isn't an altermagnet, since a translation takes one spin's atoms to the other's, which makes the two spins' bands the same at every k-point. None of the orders that were searched is one."]}}